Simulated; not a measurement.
{"formula": "NpOCl3", "space_group": "P4_2/mnm", "property": "magnetic ground state among collinear orders", "method": {"name": "r²SCAN+rVV10", "program": "dft", "known_error": "On compounds of Ce, Yb and the actinides in our tests, it told rightly whether a magnet has a net moment or is an antiferromagnet in 29 of 41, and gave moments to 30 of 43 that have no magnetic order."}, "notes": ["The moments are spins alone, and a site's is that within a sphere whose radius is about 0.4 of its atom's shortest bond.", "The values with spin–orbit coupling rest on a further run, with no atom moved and the spins started along c. All the others leave it out. A small change in an actinide's spin doesn't show that the coupling matters little.", "A partly filled 5f shell has several states in r²SCAN, and a calculation can end in one that is up to 0.1 eV per atom above the lowest, with another gap and another ranking of the magnetic orders.", "The moments on neptunium are the spins alone, without the orbital moment, which opposes the spin and is usually as large or larger. The real moments on neptunium, and their order, may be quite different, or they may vanish.", "The fillings of the 5f orbitals in these states weren't compared, so some of the difference between them may not be a coupling of the spins.", "r²SCAN puts the filled 5f levels of neptunium too high and the empty ones too low, so the real gap may be much wider than r²SCAN's, as it was by 1.5 to 2 eV in our tests of three dioxides.", "With spin–orbit coupling a gap in r²SCAN+rVV10 is usually too narrow, so it needn't be nearer the real one than the gap without."], "caution": "Some of these results are doubtful; see the notes after them.", "structure": {"cell": {"a": 11.213, "c": 4.061}, "sites": [["Np", "4f", 0.1322, 0.1322, 0], ["O", "4g", 0.3722, 0.6278, 0], ["Cl", "4g", 0.1081, 0.8919, 0], ["Cl", "8i", 0.1177, 0.3522, 0]], "relaxed_in": "r²SCAN+rVV10", "starting_structure": "a guess, made by putting other elements into another crystal's structure, and relaxing or resizing it with learned potentials"}, "values": {"magnetic_order": "antiferromagnetic", "kind_of_order_is_decided_in_this_method": true, "net_moment_μB_per_formula_unit": 0.0, "site_moments_μB": {"Np": [1.81, -1.81]}, "with_spin_orbit": {"sizes_of_spin_moments_μB": {"Np": 1.69}}, "without_it_on_the_same_k_points": {"sizes_of_spin_moments_μB": {"Np": 1.81}}, "list_of_orders": [{"order": "the ground state's order (spins opposed in all of the Np–Np pairs at 4.07 Å, all at 4.18 Å and half at 6.50 Å)", "energy_meV_per_magnetic_atom": -98}, {"order": "spins opposed in none of the Np–Np pairs at 4.07 Å, all at 4.18 Å and half at 6.50 Å", "energy_meV_per_magnetic_atom": -22}, {"order": "spins opposed in none of the Np–Np pairs at 4.07 Å, half at 4.18 Å and half at 6.50 Å", "energy_meV_per_magnetic_atom": -3.9}, {"order": "parallel spins", "energy_meV_per_magnetic_atom": 0}]}, "ground_state": {"method": "r²SCAN+rVV10", "program": "dft", "energy_above_hull_meV_per_atom": 65}, "notes_on_the_results": {"notes": ["By their coarse meshes of k-points, the list's energies can be several meV off.", "Spins are opposed in all of the Np–Np pairs at 4.06 Å and in all at 4.19 Å. The pairs that O bridges at over 140° are Np–O–Np at 4.06 Å (176°), all opposed.", "This is the lowest state found from 13 collinear starts. The list's distances and energies, per Np, are from rougher runs with fewer k-points, on the structure relaxed from parallel spins. With the two compared states relaxed and with the full k-points, this state lies 106 meV per Np below parallel spins. The list leaves out further states, from +0.3 up. In the list, the state at 0 is a metal.", "In its magnetic order, a distortion shifts atoms by up to 0.04 Å, which is averaged out in the structure that is given.", "The ground state's band edges weren't searched for again with spin–orbit coupling, so its gap with that may be too wide."]}}